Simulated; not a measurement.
{"formula": "In4AsP3", "space_group": "P-43m", "property": "infrared spectrum", "method": {"name": "r²SCAN+rVV10, from the harmonic vibrations at Γ and the Born charges, with the response to a field in r²SCAN", "program": "dft", "known_error": "In our tests of r²SCAN on 200 measured infrared and Raman lines of 41 crystals, half of the frequencies were within 1.6% and nine in ten within 7%, soft ones worst, but no intensity was compared with a measurement."}, "notes": ["By symmetry, the optical modes are A1 + E, seen in Raman spectra alone; 4T2, seen in both Raman and infrared spectra; and 2T1, seen in neither.", "The lines are at their harmonic, transverse frequencies. Stability away from Γ wasn't calculated. Intensities are areas, averaged over directions and for a mole of the formula as it's written. A relative one has the largest as 100, and is null where symmetry forbids the line. Only the main shares of the kinetic energy are given. A line with no motion named may still stretch bonds."], "caution": "The crystal's structure or ground state is in some doubt; see the notes after the results.", "structure": {"cell": {"a": 5.934}, "sites": [["In", "4e", 0.2539, 0.2539, 0.2539], ["As", "1a", 0, 0, 0], ["P", "3c", 0, 0.5, 0.5]], "relaxed_in": "r²SCAN+rVV10", "starting_structure": "an ordered model of a disordered alloy, made by putting other elements into a structure from the Materials Project or the Crystallography Open Database and relaxing it with the learned potential PET-OMat"}, "values": {"infrared_active_lines": 4, "strongest_line_cm-1": 301, "its_intensity_km_per_mol": 2417, "total_intensity_km_per_mol": 2874, "highest_polar_longitudinal_frequency_cm-1": 333, "lines": [{"frequency_cm-1": 61, "symmetry": "T2", "relative_intensity": 0, "raman_active": true, "kinetic_energy": "In 78%, As 15%"}, {"frequency_cm-1": 65, "symmetry": "T1", "relative_intensity": null, "raman_active": false, "kinetic_energy": "In 87%"}, {"frequency_cm-1": 176, "symmetry": "E", "relative_intensity": null, "raman_active": true, "kinetic_energy": "In 100%"}, {"frequency_cm-1": 179, "symmetry": "A1", "relative_intensity": null, "raman_active": true, "kinetic_energy": "In 100%"}, {"frequency_cm-1": 222, "symmetry": "T2", "relative_intensity": 19, "raman_active": true, "kinetic_energy": "As 72%, In 27%", "motion": "stretches In–As"}, {"frequency_cm-1": 301, "symmetry": "T2", "relative_intensity": 100, "raman_active": true, "kinetic_energy": "P 82%, In 17%", "motion": "stretches In–P"}, {"frequency_cm-1": 313, "symmetry": "T1", "relative_intensity": null, "raman_active": false, "kinetic_energy": "P 87%", "motion": "stretches In–P"}, {"frequency_cm-1": 320, "symmetry": "T2", "relative_intensity": 0, "raman_active": true, "kinetic_energy": "P 96%", "motion": "stretches In–P"}]}, "ground_state": {"method": "r²SCAN+rVV10", "program": "dft", "energy_above_hull_meV_per_atom": 4, "magnetic_order": "none"}, "notes_on_the_results": {"notes": ["The Born charges, as means over directions and each element's atoms, are 2.57 for In, −2.33 for As and −2.65 for P. A flat surface's strongest phonon polariton, at which the permittivity is −1, lies at 330 cm⁻¹.", "The remaining notes are on the crystal's structure and ground state.", "At its size, the gap in r²SCAN+rVV10 is typically 20 to 40% too narrow, by our tests, and can be under half the real one."]}, "run_times": {"this_property": ["r²SCAN+rVV10 finite-difference Γ-point phonons with their ground state (8 atoms, 108 k-points): 24 s on 16 vCPUs (AMD EPYC).", "r²SCAN DFPT permittivity and Born charges with their ground state (8 atoms, 108 k-points, 108-point k-mesh for the density and further k-points of its own for the field's response): 52 s on 4 vCPUs (AMD EPYC).", "Together these used 9.9 vCPU-minutes."]}}